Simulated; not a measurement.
{"series": "HfO2 with 2n Y on cation sites and n anion vacancies, in a cell of 32 formula units, as a (111) film at -2% strain", "what_changes": "the number n", "about": "These values are gathered from the members' own records, and the series may have further members that aren't given here. A pair of members is compared in the methods that have both. The methods disagree on it if two put it in opposite orders, each by more than any stated margin, and it's otherwise too close to tell if one is within that margin. Signs are counted likewise. A percentage is null where the mean size is within the margin. Agreement between methods doesn't show that they're right.", "quantities": [{"quantity": "the tetragonal (P4₂/nmc) phase's energy over that of the polar phase in the film's named orientation, in meV per formula unit"}, {"quantity": "the best-oriented polar phase's energy over that of the polar phase in the film's named orientation, in meV per formula unit"}, {"quantity": "the polar phase's gap, in eV", "methods_and_checks": ["DFT, from structures that the learned potential PET-MAD proposed. Each semilocal functional has its own relaxations, and any other method is a single point on those of r²SCAN+rVV10. A film is a bulk cell, strained from its own composition's stress-free polar phase. The gap counts a defect's level. The nearest checks against measurements follow. The HSE06 gap, against a film of Hf0.5Zr0.5O2: 6% too high on 1 value (mark 10%). This met our marks."], "agreement": {"margin": 0.03, "all methods": {"on_each_pair's_order": {"agree": 3, "disagree": 0}}, "r²SCAN against r²SCAN+rVV10": {"on_each_pair's_order": {"agree": 3, "disagree": 0}, "mean_difference": 0.0533, "mean_absolute_difference_as_percent_of_the_mean_size": 1.2}, "PBEsol against r²SCAN+rVV10": {"on_each_pair's_order": {"agree": 3, "disagree": 0}, "mean_difference": -0.483, "mean_absolute_difference_as_percent_of_the_mean_size": 11.1}, "LDA against r²SCAN+rVV10": {"on_each_pair's_order": {"agree": 3, "disagree": 0}, "mean_difference": -0.517, "mean_absolute_difference_as_percent_of_the_mean_size": 11.9}, "HSE06 against r²SCAN+rVV10": {"on_each_pair's_order": {"agree": 3, "disagree": 0}, "mean_difference": 1.15, "mean_absolute_difference_as_percent_of_the_mean_size": 26.3}}}, {"quantity": "the barrier to uniform reversal by the tetragonal structure, in meV per formula unit"}, {"quantity": "the barrier to uniform reversal across the cation planes, in meV per formula unit"}, {"quantity": "the barrier on the lowest free path found, in meV per formula unit"}, {"quantity": "the polarisation that reverses by the tetragonal structure, in μC/cm²", "methods_and_checks": ["DFT, from structures that the learned potential PET-MAD proposed. Each semilocal functional has its own relaxations, and any other method is a single point on those of r²SCAN+rVV10. A film is a bulk cell, strained from its own composition's stress-free polar phase. The nearest checks against measurements follow, for r²SCAN+rVV10. The polarisation by the tetragonal route, against spontaneous ones inferred from Y-doped HfO2 films: 12% off on 3 values (mark 20%). This met our marks. That polarisation, against √3 times the remanent one of (111) HfO2 films with Ce, Y or Zr: 2.1 times as large on 5 values (mark 20%); the changes are 46% off; 2 of 2 go the right way. This missed our marks. A remanent value counts only the part of a film that is polar and switches."], "agreement": {"margin": 0.3, "all methods": {"on_each_pair's_order": {"agree": 1, "disagree": 0}}, "r²SCAN against r²SCAN+rVV10": {"on_each_pair's_order": {"agree": 1, "disagree": 0}, "mean_difference": -1.7, "mean_absolute_difference_as_percent_of_the_mean_size": 3.1}, "PBEsol against r²SCAN+rVV10": {"on_each_pair's_order": {"agree": 1, "disagree": 0}, "mean_difference": 0.35}, "LDA against r²SCAN+rVV10": {"on_each_pair's_order": {"agree": 1, "disagree": 0}, "mean_difference": 2.55, "mean_absolute_difference_as_percent_of_the_mean_size": 4.6}}}, {"quantity": "the polarisation that reverses across the cation planes, in μC/cm²", "methods_and_checks": ["DFT, from structures that the learned potential PET-MAD proposed. Each semilocal functional has its own relaxations, and any other method is a single point on those of r²SCAN+rVV10. A film is a bulk cell, strained from its own composition's stress-free polar phase. The nearest checks against measurements follow, for r²SCAN+rVV10. The polarisation by the tetragonal route, against spontaneous ones inferred from Y-doped HfO2 films: 12% off on 3 values (mark 20%). This met our marks. That polarisation, against √3 times the remanent one of (111) HfO2 films with Ce, Y or Zr: 2.1 times as large on 5 values (mark 20%); the changes are 46% off; 2 of 2 go the right way. This missed our marks. A remanent value counts only the part of a film that is polar and switches."], "agreement": {"margin": 0.3, "all methods": {"on_each_pair's_order": {"agree": 2, "disagree": 0, "too_close_to_tell": 1}}, "r²SCAN against r²SCAN+rVV10": {"on_each_pair's_order": {"agree": 2, "disagree": 0, "too_close_to_tell": 1}, "mean_difference": 1.13, "mean_absolute_difference_as_percent_of_the_mean_size": 1.6}, "PBEsol against r²SCAN+rVV10": {"on_each_pair's_order": {"agree": 2, "disagree": 0, "too_close_to_tell": 1}, "mean_difference": 0.0667, "mean_absolute_difference_as_percent_of_the_mean_size": 0.4}, "LDA against r²SCAN+rVV10": {"on_each_pair's_order": {"agree": 0, "disagree": 0, "too_close_to_tell": 1}, "mean_difference": -0.35, "mean_absolute_difference_as_percent_of_the_mean_size": 0.5}}}]}